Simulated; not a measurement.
{"formula": "Cs2Li12Te7", "space_group": "P-3", "property": "electric field gradients and quadrupole couplings", "method": {"name": "r²SCAN+rVV10", "program": "dft", "known_error": "In our tests on 74 crystals, 83 quadrupole couplings of various elements lay typically 10% from the measured ones, and within 25% four times in five, though small ones can be far off."}, "notes": ["The gradients are for atoms at rest. Vzz is the tensor's principal value of largest size. A coupling is the size of eQVzz/h, for the isotope's tabulated quadrupole moment Q (Stone, IAEA, INDC(NDS)-0833, 2021). A site's number counts its element's sites in the structure's order.", "Spin–orbit coupling is left out, which can move the gradients at and beside Te. In our tests it moved some heavy elements' by next to nothing, and Bi's in Bi₂Se₃ by over half.", "The remaining notes are on the crystal's structure and ground state.", "The gap in r²SCAN+rVV10 is typically 20 to 30% too narrow, by our tests."], "values": {"sites": {"Cs": {"Vzz_1e21_V_per_m2": -2.14, "asymmetry": 0.0, "isotope": "133Cs", "quadrupole_coupling_size_MHz": 0.177, "highest_NQR_line_MHz": 0.038}, "Li1": {"Vzz_1e21_V_per_m2": 0.041, "asymmetry": 0.1, "Vzz_axis": "at right angles to c", "isotope": "7Li", "quadrupole_coupling_size_MHz": 0.04, "highest_NQR_line_MHz": 0.02}, "Li2": {"Vzz_1e21_V_per_m2": -0.085, "asymmetry": 0.75, "Vzz_axis": "towards a neighbouring Te", "isotope": "7Li", "quadrupole_coupling_size_MHz": 0.082, "highest_NQR_line_MHz": 0.045}, "Te1": {"Vzz_1e21_V_per_m2": -0.78, "asymmetry": 0.0}, "Te2": {"Vzz_1e21_V_per_m2": -5.33, "asymmetry": 0.67}}}, "structure": {"cell": {"a": 11.456, "c": 4.618}, "sites": [["Cs", "2d", "1/3", "2/3", 0.2446], ["Li", "6g", 0.0573, 0.4299, 0.7512], ["Li", "6g", 0.121, 0.2507, 0.236], ["Te", "1a", 0, 0, 0], ["Te", "6g", 0.0941, 0.6989, 0.743]], "relaxed_in": "r²SCAN+rVV10", "starting_structure": "a calculated one from the Alexandria database"}, "ground_state": {"method": "r²SCAN+rVV10", "program": "dft", "energy_above_hull_meV_per_atom": 28, "magnetic_order": "none"}, "run_times": {"this_property": ["r²SCAN+rVV10 single point with electric field gradients (21 atoms, 81 k-points): 7 s on 16 vCPUs (AMD EPYC)."]}}